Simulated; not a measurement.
{"property": "hyperfine couplings of a paramagnetic defect, as ESR and ENDOR would see them", "host": "germanium", "formula": "Ge", "defect": "Si on a site of Ge next to an interstitial H", "symbol": "Si_Ge–H_i", "charge": 0, "spin_S": "1/2", "method": "Every coupling is calculated by DFT, and not measured, in the plane-wave PAW program VASP 6.6.1 (a patched build), with the tensors as in Szász, Hornos, Marsman and Gali (Phys. Rev. B 88, 075202). Each is under its method's name: the screened hybrid HSE06; DD-PBE0, an unscreened hybrid with a share of 1/ε∞ = 0.065 of exact exchange (with ε∞ from HSE06 in our DFT code); the meta-GGA r²SCAN; or the GGA PBEsol. With less exact exchange a trapped carrier tends to spread further. The cell has 216 sites, on the measured lattice (at 298 K, doi:10.1107/S0021889875010965), with one mean-value k-point, a cutoff of 400 eV and the PAW files Ge_GW, H and Si_GW. The starting structure and the spin came from an earlier search over sites, shapes and spins, in r²SCAN and HSE06 in our DFT code. HSE06 relaxed it at that spin, aiming at forces under 0.05 eV/Å. Each method was then made self-consistent at that one structure and spin, from HSE06's orbitals. To show the one k-point's error, which is probably smaller in the hybrids, PBEsol was also run on a 2×2×2 Monkhorst–Pack mesh. It leaves out the frozen core's polarisation at Ge and Si. No quadrupole coupling is given for Ge, as the field gradient there depends too much on the PAW file or on spin–orbit coupling. The calculation is scalar-relativistic, with no spin–orbit coupling, and so has no g shift and no orbital term. It has no vibrations either. Nuclear spins, moments and abundances are from EasySpin's table, after Stone (IAEA INDC(NDS)-0658 and 0650).", "lab_check": "For nuclei other than transition-metal guests' own, the method passed its check against 73 measured couplings of 45 centres: HSE06's median error in a coupling's size was 7%, with 65 within 30%. DD-PBE0's was 7%, r²SCAN's 10% and PBEsol's 19%. HSE06's median error in 16 measured quadrupole couplings' sizes was 8%, and 58 of 71 centres had the point group of their source's model. Signs weren't checked, and many of the measured values were read from abstracts or from others' tables. Another 8 measured centres have no finished calculation.", "known_error": "In tests in HSE06 on a few centres, the largest coupling of the atom with the most spin changed by up to 7% in a cell twice as large (5 centres, in SiC, AlN, Si₃N₄ and HfO₂), by up to 3% with a higher cutoff and finer grids (9 centres), and by under 1% when relaxed further (10). In the first two of those tests, weaker couplings changed by up to 11% and 6%. All of those were at the Γ point. For five more centres in smaller cells of InGaZnO₄, In₂O₃ and ZnO, three of them at a mean-value point, the higher cutoff and finer grids changed none by over 4%. In narrower gaps the spin reaches further, and the errors are larger: for Se⁺ in Si, in PBEsol, 512 sites on a mesh changed the nearest Si's coupling by about 20%, and a weaker one by over a factor of two. Each PAW file was tested on a few small radicals or free ions, against all-electron X2C in PySCF in the same functional, with the coupling's operator by our own code. Each isotope below has VASP's error in a for the worst test with s-like spin, and for the worst with pure p or d spin, whose a comes from polarisation alone, where there was such a test. Those errors are percentages of the all-electron HSE06 value, and a positive one lies on the side away from zero. With p or d spin, much of r²SCAN's and PBEsol's difference from HSE06 in a is this error in the core's treatment, so b and the atoms' spins compare the functionals more fairly. The field gradients weren't tested in that way. Quadrupole couplings of B, Zn, Ga, Ge and In may be somewhat off. Searching 61 defects again, with three times the random moves, found a lower state at 7 of their 183 stable charges (4%).", "definitions": "Couplings are for H = S·A·I, with the state's whole spin S, and include the sign of the isotope's magnetic moment. The isotropic part a is the contact term. The axial part b is half of the dipolar principal value of largest size, so an axial tensor has a + 2b along its axis and a − b across it. At g = 2, 28.0 MHz splits a line by 1 mT. Vzz is the electric field gradient's principal value of largest size, and η is |Vxx − Vyy|/|Vzz|. In the methods other than HSE06, b and Vzz are from the principal values whose axes lie nearest to HSE06's. An atom's spin is the net spin, in electrons, of all the space that is nearer to it than to any other atom, so a vacancy's is shared among its neighbours. The parts by angular momentum are those within its PAW sphere, which misses much of a diffuse orbital and can take in some of a neighbour's. Places are in Å from the defect's middle. They and the axes are in the Cartesian frame of the primitive cell below. A small v is a vacancy.", "notes": ["In the search this charge was never the lowest, at any Fermi level in the gap, so it would be seen only out of equilibrium, as after light or irradiation.", "In HSE06 16% of the net spin lies on the half of the cell's atoms that are furthest from the defect and from its main spins, so its couplings probably depend on the cell's size.", "In PBEsol on the mesh a level is partly filled, or a filled one lies above an empty one, so there the state isn't a gapped ground state at this spin."], "structure_in_HSE06": {"in_words": "One H lies between the sites, with 1 Si at 1.59 Å and 1 Ge at 1.74 Å. One Si lies 0.42 Å from a 4-fold site of Ge, with 1 H at 1.59 Å and 3 Ge at 2.37 to 2.38 Å. Those two atoms are 1.59 Å apart.", "atoms_as_element_x_y_z_spin": ["H 0.46 -0.45 -0.46 0.09", "Si -0.46 0.45 0.46 0.16", "Ge 1.45 -1.48 -1.45 0.22", "Ge -1.69 1.67 -1.16 0.01", "Ge 1.16 1.67 1.69 0.01", "Ge -1.68 -1.18 1.68 0.01", "Ge 2.68 0.21 -2.68 0.01", "Ge 2.68 -2.70 0.22 0.01", "Ge -0.23 -2.70 -2.68 0.01"]}, "spin_on_all_atoms_by_element": {"HSE06": {"Ge": 0.74, "H": 0.09, "Si": 0.16}, "DD-PBE0": {"Ge": 0.87, "H": 0.05, "Si": 0.08}, "r²SCAN": {"Ge": 0.78, "H": 0.08, "Si": 0.14}, "PBEsol": {"Ge": 0.92, "H": 0.03, "Si": 0.05}, "PBEsol on the mesh": {"Ge": 0.93, "H": 0.03, "Si": 0.04}}, "isotopes": {"²⁹Si": {"I": "1/2", "γ/2π_MHz/T": -8.465, "natural_abundance_percent": 4.6832, "tests_on_radicals": {"with s-like spin": {"all_electron_a_in_HSE06_MHz": -416, "VASP's_error_percent": {"HSE06": 1, "r²SCAN": -5, "PBEsol": 2}}, "with pure p spin": {"all_electron_a_in_HSE06_MHz": -145, "VASP's_error_percent": {"HSE06": 3, "r²SCAN": -15, "PBEsol": 8}}, "VASP's_error_in_b_in_HSE06_percent": -1}}, "¹H": {"I": "1/2", "γ/2π_MHz/T": 42.577, "natural_abundance_percent": 99.9885, "tests_on_radicals": {"with s-like spin": {"all_electron_a_in_HSE06_MHz": 1440, "VASP's_error_percent": {"HSE06": 0, "r²SCAN": 1, "PBEsol": 0}}}}, "⁷³Ge": {"I": "9/2", "γ/2π_MHz/T": -1.49, "Q_barn": -0.19, "natural_abundance_percent": 7.73, "tests_on_radicals": {"with s-like spin": {"all_electron_a_in_HSE06_MHz": -209, "VASP's_error_percent": {"HSE06": 1, "r²SCAN": -2, "PBEsol": 1}}, "with pure p spin": {"all_electron_a_in_HSE06_MHz": -60.2, "VASP's_error_percent": {"HSE06": -3, "r²SCAN": -14, "PBEsol": 0}}, "VASP's_error_in_b_in_HSE06_percent": 1}}}, "about_the_shells": "No symmetry was imposed on the runs. The approximate point group has those of the crystal's operations that keep the nearby atoms within 0.07 Å (0.2 Å in a flexible network, if its bonds match), and the main spins and their couplings within 15%, in HSE06 or on a mesh if one was run. Spins and tensors are averaged over it, since the supercell and its k-point often have less symmetry than the defect. Where they split like nuclei by more than that, the group found is too low. A shell is the nuclei of one element that lie about as far from the defect's middle and whose principal values match within about 5% of the largest, by symmetry or by chance. Its values are their mean, and its place, neighbours and axis are those of one of them. Only the defect's own atoms, those with the most spin and the most strongly coupled are given, and none that lies nearly as close to the defect's image in the next cell. The values are for one frozen structure, whose spin can be gathered on fewer atoms than ESR finds. A real centre that hops or tunnels between like distortions shows their average, and one on another of the host's sites may differ.", "approximate_point_group": "C3v", "shells": [{"nucleus": "²⁹Si", "count": 1, "role": "the defect's own", "place_Å": "-0.46 0.45 0.46", "from_the_nearest_atom_with_the_most_spin_Å": 3.32, "neighbours": "1 H at 1.59 Å and 3 Ge at 2.37 to 2.38 Å", "spin_on_each_atom": {"HSE06": 0.164, "DD-PBE0": 0.078, "r²SCAN": 0.141, "PBEsol": 0.051, "PBEsol on the mesh": 0.044}, "spin_in_its_sphere_in_HSE06": {"s": 0.018, "p": 0.079, "d": -0.001}, "isotropic_a_MHz": {"HSE06": -151, "DD-PBE0": -82.4, "r²SCAN": -140, "PBEsol": -61.2, "PBEsol on the mesh": -52.9}, "axial_b_MHz": {"HSE06": -24.4, "DD-PBE0": -11.3, "r²SCAN": -20.9, "PBEsol": -7.22, "PBEsol on the mesh": -6.0}, "principal_values_in_HSE06_MHz": [-200, -127, -127], "axis_of_b_in_HSE06": "0.58 -0.58 -0.58"}, {"nucleus": "¹H", "count": 1, "role": "the defect's own", "place_Å": "0.46 -0.45 -0.46", "from_the_nearest_atom_with_the_most_spin_Å": 1.74, "neighbours": "1 Si at 1.59 Å and 1 Ge at 1.74 Å", "spin_on_each_atom": {"HSE06": 0.092, "DD-PBE0": 0.049, "r²SCAN": 0.078, "PBEsol": 0.034, "PBEsol on the mesh": 0.028}, "spin_in_its_sphere_in_HSE06": {"s": -0.013, "p": 0.008}, "isotropic_a_MHz": {"HSE06": -52.1, "DD-PBE0": -19.4, "r²SCAN": -49.7, "PBEsol": -8.49, "PBEsol on the mesh": -6.39}, "axial_b_MHz": {"HSE06": 14.4, "DD-PBE0": 7.02, "r²SCAN": 12.4, "PBEsol": 4.62, "PBEsol on the mesh": 3.73}, "principal_values_in_HSE06_MHz": [-66.5, -66.5, -23.2], "axis_of_b_in_HSE06": "0.58 -0.58 -0.58"}, {"nucleus": "⁷³Ge", "count": 1, "role": "the one with the most spin in HSE06", "place_Å": "1.45 -1.48 -1.45", "neighbours": "1 H at 1.74 Å and 3 Ge at 2.41 to 2.42 Å", "spin_on_each_atom": {"HSE06": 0.216, "DD-PBE0": 0.1, "r²SCAN": 0.178, "PBEsol": 0.065, "PBEsol on the mesh": 0.054}, "spin_in_its_sphere_in_HSE06": {"s": 0.023, "p": 0.136, "d": -0.001}, "isotropic_a_MHz": {"HSE06": -75.6, "DD-PBE0": -41.8, "r²SCAN": -62.5, "PBEsol": -31.0, "PBEsol on the mesh": -26.3}, "axial_b_MHz": {"HSE06": -14.0, "DD-PBE0": -6.54, "r²SCAN": -11.9, "PBEsol": -4.24, "PBEsol on the mesh": -3.46}, "principal_values_in_HSE06_MHz": [-104, -61.6, -61.6], "axis_of_b_in_HSE06": "0.58 -0.58 -0.58"}, {"nucleus": "⁷³Ge", "count": 3, "place_Å": "-0.22 -5.48 -5.47", "from_the_nearest_atom_with_the_most_spin_Å": 5.91, "neighbours": "4 Ge at 2.44 to 2.45 Å", "spin_on_each_atom": {"HSE06": 0.017, "DD-PBE0": 0.011, "r²SCAN": 0.015, "PBEsol": 0.009, "PBEsol on the mesh": 0.009}, "spin_in_its_sphere_in_HSE06": {"s": 0.005, "p": 0.006}, "isotropic_a_MHz": {"HSE06": -20.6, "DD-PBE0": -17.5, "r²SCAN": -19.8, "PBEsol": -15.1, "PBEsol on the mesh": -14.3}, "axial_b_MHz": {"HSE06": -0.61, "DD-PBE0": -0.28, "r²SCAN": -0.53, "PBEsol": -0.18, "PBEsol on the mesh": -0.13}, "principal_values_in_HSE06_MHz": [-21.8, -20.1, -19.9], "axis_of_b_in_HSE06": "0.74 0.47 0.47"}, {"nucleus": "⁷³Ge", "count": 3, "place_Å": "1.19 4.47 4.49", "from_the_nearest_atom_with_the_most_spin_Å": 8.41, "neighbours": "4 Ge at 2.44 to 2.45 Å", "spin_on_each_atom": {"HSE06": 0.012, "DD-PBE0": 0.009, "r²SCAN": 0.012, "PBEsol": 0.008, "PBEsol on the mesh": 0.007}, "spin_in_its_sphere_in_HSE06": {"s": 0.004, "p": 0.004}, "isotropic_a_MHz": {"HSE06": -15.6, "DD-PBE0": -14.6, "r²SCAN": -16.0, "PBEsol": -13.0, "PBEsol on the mesh": -12.7}, "axial_b_MHz": {"HSE06": -0.39, "DD-PBE0": -0.17, "r²SCAN": -0.34, "PBEsol": -0.11, "PBEsol on the mesh": -0.07}, "principal_values_in_HSE06_MHz": [-16.4, -15.3, -15.2], "axis_of_b_in_HSE06": "0.77 0.45 0.45"}, {"nucleus": "⁷³Ge", "count": 3, "place_Å": "1.20 -4.09 -4.07", "from_the_nearest_atom_with_the_most_spin_Å": 3.71, "neighbours": "4 Ge at 2.43 to 2.45 Å", "spin_on_each_atom": {"HSE06": 0.016, "DD-PBE0": 0.011, "r²SCAN": 0.013, "PBEsol": 0.01, "PBEsol on the mesh": 0.009}, "spin_in_its_sphere_in_HSE06": {"s": 0.004, "d": 0.002}, "isotropic_a_MHz": {"HSE06": -15.3, "DD-PBE0": -12.9, "r²SCAN": -14.7, "PBEsol": -11.3, "PBEsol on the mesh": -11.3}, "axial_b_MHz": {"HSE06": 0.37, "DD-PBE0": 0.17, "r²SCAN": 0.35, "PBEsol": 0.1, "PBEsol on the mesh": 0.09}, "principal_values_in_HSE06_MHz": [-16.0, -15.3, -14.5]}, {"nucleus": "⁷³Ge", "count": 3, "place_Å": "-0.24 3.08 3.09", "from_the_nearest_atom_with_the_most_spin_Å": 6.65, "neighbours": "4 Ge at 2.43 to 2.45 Å", "spin_on_each_atom": {"HSE06": 0.012, "DD-PBE0": 0.009, "r²SCAN": 0.01, "PBEsol": 0.008, "PBEsol on the mesh": 0.007}, "spin_in_its_sphere_in_HSE06": {"s": 0.003, "d": 0.001}, "isotropic_a_MHz": {"HSE06": -11.6, "DD-PBE0": -11.1, "r²SCAN": -12.2, "PBEsol": -10.2, "PBEsol on the mesh": -10.3}, "axial_b_MHz": {"HSE06": 0.25, "DD-PBE0": 0.13, "r²SCAN": 0.26, "PBEsol": 0.08, "PBEsol on the mesh": 0.06}, "principal_values_in_HSE06_MHz": [-12.1, -11.7, -11.1]}, {"nucleus": "⁷³Ge", "count": 3, "place_Å": "1.20 -6.89 -6.87", "from_the_nearest_atom_with_the_most_spin_Å": 7.66, "neighbours": "4 Ge at 2.44 to 2.45 Å", "spin_on_each_atom": {"HSE06": 0.008, "DD-PBE0": 0.007, "r²SCAN": 0.008, "PBEsol": 0.007, "PBEsol on the mesh": 0.006}, "spin_in_its_sphere_in_HSE06": {"s": 0.002, "p": 0.002}, "isotropic_a_MHz": {"HSE06": -7.39, "DD-PBE0": -9.72, "r²SCAN": -8.75, "PBEsol": -9.5, "PBEsol on the mesh": -9.05}, "axial_b_MHz": {"HSE06": -0.18, "DD-PBE0": -0.08, "r²SCAN": -0.16, "PBEsol": -0.05, "PBEsol on the mesh": -0.07}, "principal_values_in_HSE06_MHz": [-7.74, -7.24, -7.18], "axis_of_b_in_HSE06": "0.81 -0.41 -0.41"}], "agreement_between_methods": {"about": "Each is against HSE06. The overlap is 1 − Σ|s − s′|/Σ(|s| + |s′|) over all atoms, and is 1 where their spins are the same. The counts and the mean are over the shells above that have a principal value of 5 MHz or more in HSE06, and the mean is of the changes' sizes, in the principal value whose axis lies nearest to that of HSE06's largest.", "DD-PBE0": {"overlap_of_the_atoms'_spins": 0.69, "shells_with_the_same_sign_of_a": "8 of 8", "same_strongest_shell": true, "mean_change_in_the_largest_principal_value_percent": 29}, "r²SCAN": {"overlap_of_the_atoms'_spins": 0.89, "shells_with_the_same_sign_of_a": "8 of 8", "same_strongest_shell": true, "mean_change_in_the_largest_principal_value_percent": 8}, "PBEsol": {"overlap_of_the_atoms'_spins": 0.59, "shells_with_the_same_sign_of_a": "8 of 8", "same_strongest_shell": true, "mean_change_in_the_largest_principal_value_percent": 40}}, "host_crystal": {"space_group": "Fd-3m", "primitive_cell_Å": ["0.0000 2.8289 -2.8289", "-2.8285 -2.8288 0.0000", "0.0000 2.8289 2.8289"], "supercell_matrix": [[3, 6, 3], [3, 0, 3], [3, 0, -3]], "nearest_image_Å": 17}, "run_times": ["a rough start in PBEsol or PBEsol+U, an HSE06 relaxation, and the couplings in HSE06 and then in the three other methods, and in PBEsol on a mesh, in VASP (217 atoms): 12,046 s on 32 vCPUs (AMD EPYC)."]}